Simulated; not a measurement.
{"formula": "WMnRu2", "space_group": "Fm-3m", "property": "Mössbauer parameters", "of": {"nucleus": "99Ru"}, "method": {"name": "r²SCAN", "program": "dft", "known_error": "In our tests its isomer shifts missed 11 measured ones by 0.06 mm/s on average, of a range of 1.9."}, "notes": ["The parameters are for atoms at rest. Velocities are for the γ ray of 89.4 keV.", "The hyperfine field rests on the calculated magnetic order, leaves out its orbital and dipolar parts, which can be as large, and isn't given as a value. In our tests on two oxides, with parallel spins, it was 0.9 and 2.9 times the measured one.", "The isomer shift is against Ru metal, from the density at the nucleus by a straight line that is fitted to the measured shifts of 11 sites. Four of those are complex ions, which we calculated in salts of our own choice.", "The values leave out spin–orbit coupling.", "The remaining notes are on the crystal's structure and ground state.", "r²SCAN can give a metal moments that are too large, or that the real one lacks, and can choose the wrong order."], "structure": {"cell": {"a": 6.122}, "sites": [["W", "4a", 0, 0, 0], ["Mn", "4b", 0.5, 0.5, 0.5], ["Ru", "8c", 0.25, 0.25, 0.25]], "relaxed_in": "r²SCAN", "starting_structure": "a calculated one from the Alexandria database"}, "values": {"sites": {"Ru": {"isomer_shift_mm_per_s": -0.11, "quadrupole_coupling_mm_per_s": 0, "contact_hyperfine_field_T": null}}}, "ground_state": {"method": "r²SCAN", "program": "dft", "energy_above_hull_meV_per_atom": 0, "magnetic_order": "ferromagnetic"}, "notes_on_the_results": {"notes": ["At Ru the calculation gives a contact hyperfine field of −29.7 T, counted as positive along the crystal's net spin moment.", "By Löwdin's projections, Ru's d orbitals hold 7.40 electrons. These counts move charge from anions to cations, so they compare only between sites with like neighbours, and to about 0.03 electron."]}, "run_times": {"this_property": ["r²SCAN single point with electric field gradients (4 atoms, 26×26×26 k-mesh, spin-polarised): 45 s on 16 vCPUs (Intel Xeon).", "r²SCAN single point with electric field gradients (4 atoms, 19×19×19 k-mesh, spin-polarised): 74 s on 4 vCPUs (Intel Xeon).", "r²SCAN single point (4 atoms, 16×16×16 k-mesh, spin-polarised): 56 s on 4 vCPUs (Intel Xeon).", "Together these used 21 vCPU-minutes."]}}